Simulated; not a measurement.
{"formula": "Y5Ir4Au", "space_group": "P4/mmm", "property": "optical response and colour of a metal", "method": {"name": "r²SCAN", "program": "dft", "known_error": "In our tests on 21 metals, its reflectance near 633 nm missed the measured one by 4 percentage points in the median, but by 19 to 28 in copper, TiN and AuAl₂, and in an earlier test by 38 in VN."}, "notes": ["The spectrum is that of independent particles, without local fields or spin–orbit coupling. The free electrons' damping isn't calculated, but taken as 0.1 eV. The transitions between bands are smeared by 0.1 eV, and their lifetimes, which would smooth peaks and dips, are left out.", "A reflectance is a flat surface's at normal incidence, and the colour is that of its mirror reflection in daylight. They and ε are means over polarisations. The film is free-standing and has that mean ε, and the sunlight is AM1.5G. The sphere is far smaller than the wavelength, and a value for a range is a mean over photon energy. The dip is the lowest clear local minimum from 390 to 750 nm, and its place is only rough.", "These are the figures of the magnetic order that is given, and can change much with that order. The plasma energy and colour can be far off if the moments are false.", "The lowest plasmon is taken as the first energy at which ε₁ rises through zero with an ε₂ under 2, or under 5 if that zero is sharp. The strongest peak of energy loss can lie far higher. Over 8 eV ε₁ often grazes zero, so the plasmon can be many eV wide, and another zero could have counted. Its energy hasn't been tested against measurement."], "caution": "The crystal's structure or ground state is in some doubt; see the notes after the results.", "values": {"unscreened_plasma_energy_of_free_electrons_eV": 4.25, "least_unscreened_plasma_energy_over_polarisations_eV": 4.17, "polarisation_of_plasmon_and_onset": "none, as they are those of the mean ε", "lowest_plasmon_eV": 11.3, "interband_onset_eV": null, "reflectance_percent": {"450 nm": 34, "550 nm": 49, "633 nm": 67, "650 nm": 69}, "permittivity_at_633_nm": {"ε1": -9.0, "ε2": 8.6}, "dip_in_reflectance": {"wavelength_nm": 490, "reflectance_percent": 32}, "interband_ε2": {"0.5 eV": 96, "0.75 eV": 67, "1 eV": 49, "1.25 eV": 29, "1.5 eV": 19, "2 eV": 7.9, "3 eV": 8.0, "5 eV": 12}, "plasmonic_quality_−ε1/ε2_at_633_nm": 1.0, "colour_CIELAB": {"L*": 76, "a*": 12, "b*": 19, "C*": 23}, "sunlight_absorbed_by_an_opaque_piece_percent": 37, "daylight_through_a_10_nm_film_percent": 50, "width_of_hyperbolic_range_eV": 0.0, "absorption_of_a_small_sphere_in_water_um2_per_um3": {"400 to 700 nm": 25, "700 to 1350 nm": 4.1}, "mean_interband_ε2_from_800_to_2500_nm": 48}, "structure": {"cell": {"a": 3.411, "c": 17.678}, "sites": [["Y", "1a", 0, 0, 0], ["Y", "2g", 0, 0, 0.1943], ["Y", "2g", 0, 0, 0.389], ["Ir", "2h", 0.5, 0.5, 0.0976], ["Ir", "2h", 0.5, 0.5, 0.2941], ["Au", "1d", 0.5, 0.5, 0.5]], "relaxed_in": "r²SCAN", "starting_structure": "a calculated one from the Alexandria database"}, "ground_state": {"method": "r²SCAN", "program": "dft", "energy_above_hull_meV_per_atom": 0, "magnetic_order": "antiferromagnetic", "kind_of_order_is_decided_in_this_method": false}, "notes_on_the_results": {"notes": ["The free electrons' plasma energy is 4.25 eV (4.2 across c and 4.4 along c). The mean ε₁ first rises through zero at 2.42 eV, but with an ε₂ of 6.1 that is too damped to count as a plasmon. The lowest zero that is sharp, or has little loss, is the plasmon at 11.30 eV.", "Up to 8 eV, the mean ε₂ of the transitions between bands has a local peak of 13 at 4.7 eV. It is already over 1 at 0.3 eV, the lowest energy that is looked at, so no onset is given. A clear window, in which it stays under 1 just above the plasmon, is looked for only where the plasmon lies under 5 eV.", "At 633 nm, depending on the polarisation, it reflects 64% across c and 73% along c, a contrast of 9 points.", "Between 0.5 and 5 eV, a small sphere of it in water absorbs with its most prominent peak at 2.29 eV, where its cross-section for each volume is 40 μm² per μm³ and ε is −3.7 + 4.8i for the polarisation that absorbs most. The sphere's plasmon needs ε₁ near −3.5 and a small ε₂.", "From 0.56 eV to 0.82 eV, ε₁ is negative for one polarisation and positive for another, and that is the widest of several such stretches. But to count as hyperbolic it has to be larger in size than ε₂ in both, and no such range is 0.05 eV wide. Within that stretch it comes nearest at 0.66 eV, where ε is −62 + 81i across c and 19 + 64i along c.", "The remaining notes are on the crystal's structure and ground state.", "The magnetic order is undecided, since the lowest states are too close to rank with confidence. DFT often gives a metal weak moments that the real one lacks, so this one's may not be real."]}, "run_times": {"this_property": ["r²SCAN single point with independent-particle optics (10 atoms, 400 k-points, 177 bands, k·p interpolation between the k-points, spin-polarised): 9.9 min on 4 vCPUs (Intel Xeon)."]}}